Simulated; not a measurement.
{"formula": "CsRb2K2P4", "space_group": "C2/m", "property": "effective masses", "method": {"name": "r²SCAN+rVV10 without spin–orbit coupling or phonons, as the bare bands' conductivity masses, averaged over each edge's carriers at 300 K", "program": "The DFT code and BoltzTraP2 26.3.1", "known_error": "We have no test on magnets, whose masses depend strongly on the functional."}, "notes": ["A carrier's mass is the harmonic mean over directions.", "The distance to the next band is the least at one k-point, among the states within 0.1 eV of the edge.", "The masses are averaged over magnetic domains.", "The moments are held in their order, which a real crystal may have lost at 300 K. Another order, even of nearly the same energy, can halve or double a heavy mass.", "The remaining notes are on the crystal's structure and ground state.", "r²SCAN+rVV10 can choose the wrong magnetic order, or give one to a crystal that really has none."], "caution": "Some of these results are doubtful; see the notes after them.", "values": {"electron_mass_mₑ": 0.89, "electron_masses_by_direction_mₑ": {"at 3° from c": 0.37, "along b": 2.8, "at 3° from the normal to the bc plane": 3.2}, "electron_density_of_states_mass_mₑ": 1.5, "effective_density_of_conduction_states_at_300_K_per_cm3": 4.6e+19, "distance_to_the_next_conduction_band_of_its_spin_eV": 0.94, "hole_mass_mₑ": 1.9, "hole_masses_by_direction_mₑ": {"at 5° from c": 1.0, "along b": 2.2, "at 5° from the normal to the bc plane": 5.5}, "hole_density_of_states_mass_mₑ": 3.6, "effective_density_of_valence_states_at_300_K_per_cm3": 1.7e+20, "distance_to_the_next_valence_band_of_its_spin_eV": 0.5}, "structure": {"cell": {"a": 11.254, "b": 5.329, "c": 10.448, "beta": 117.99}, "sites": [["Cs", "2a", 0, 0, 0], ["Rb", "4i", 0.2476, 0, 0.8306], ["K", "4i", 0.1185, 0, 0.4202], ["P", "4i", 0.4086, 0, 0.3925], ["P", "4i", 0.4632, 0, 0.2177]], "relaxed_in": "r²SCAN+rVV10", "starting_structure": "a calculated one from the Open Quantum Materials Database"}, "ground_state": {"method": "r²SCAN+rVV10", "program": "dft", "energy_above_hull_meV_per_atom": 6, "magnetic_order": "antiferromagnetic"}, "notes_on_the_results": {"notes": ["The gap of these bands, 0.15 eV, is well under HSE06's, 0.57, so their edges may be other states than the real ones, or have other shapes.", "The magnetic cell is twice as large as the crystal's primitive cell. That folds the bands, so the next band can be the same one, brought from another wavevector.", "The remaining notes are on the crystal's structure and ground state.", "In r²SCAN+rVV10, a gap as narrow as this crystal's is often half the real one, or less."]}, "run_times": {"this_property": ["r²SCAN+rVV10 single point with band energies, 7 runs (18 atoms, 192 k-points, spin-polarised): from 14 s (bands at 1 k-point) to 2.4 min (bands at 320 k-points) on 16 vCPUs, summing to 9.2 min.", "BoltzTraP2, band interpolation and Boltzmann transport (18 atoms, 6 bands, 640 irreducible k-points): 21 s on 4 vCPUs (Intel Xeon).", "Together these used 2.5 vCPU-hours."]}}